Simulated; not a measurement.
{"formula": "LaPd2As2", "space_group": "I4/mmm", "property": "surface energy and work function", "of": {"face": "(1 0 3)", "termination": "Pd, with As at 0.30 Å beneath it as cut"}, "method": {"name": "r²SCAN on a slab", "program": "dft", "known_error": "In our r²SCAN tests, work functions were 0.2 eV too low on average and up to 0.7 (37 faces of 16 crystals), and five elements' mean surface energies within 21% of measurement; compounds' are untested."}, "notes": ["The surface stress is rough: in our test on one face of a metal, it went from 0.8 to 1.9 N/m with the mesh and the thickness.", "The slab is bare and stoichiometric. A learned potential (PET-OMat) chose its cut and starting positions, from which r²SCAN relaxed it, with its middle held. A reconstruction may have been missed, and no other thickness was tried.", "The remaining notes are on the crystal's structure and ground state.", "A real form can lie above another if it is made at high pressure or temperature. DFT can also misrank two forms, as r²SCAN puts rutile above anatase, and hcp Co above bcc."], "caution": "Some of these results are doubtful; see the notes after them.", "structure": {"cell": {"a": 4.338, "c": 10.406}, "sites": [["La", "2a", 0, 0, 0], ["Pd", "4d", 0, 0.5, 0.25], ["As", "4e", 0, 0, 0.3794]], "relaxed_in": "r²SCAN", "starting_structure": "a calculated one from the Materials Project", "slab": {"atoms": 30, "thickness_A": 16.3, "surface_cell": {"a": 4.34, "b": 8.61, "gamma": 104.6}}}, "values": {"surface_energy_J_per_m2": 0.67, "work_function_eV": 3.91, "tensile_surface_stress_averaged_over_directions_N_per_m": 1.0, "outer_atoms_move_out_from_slab_middle_A": {"Pd": -0.48}}, "ground_state": {"method": "r²SCAN", "program": "dft", "energy_above_hull_meV_per_atom": 24, "magnetic_order": "none"}, "notes_on_the_results": {"notes": ["Relaxed in a learned potential, the crystal itself gains a little by distorting, which may have lowered this surface energy by up to 0.03 J/m².", "The cut breaks 16.6 La–Pd (3.39 Å), 11.1 La–As (3.31 Å), 5.5 Pd–As (2.55 Å), 5.5 Pd–Pd (3.07 Å) and 2.8 As–As (2.51 Å) bonds per nm², for the two new faces together.", "The remaining notes are on the crystal's structure and ground state.", "The crystal lies 24 meV per atom above another structure of this formula, one built by analogy with a form of LaNi₂As₂, in space group P4/nmm."]}, "run_times": {"this_property": ["The learned potential PET-OMat, first guess at the structure, which DFT may not use (5 atoms): 9 s on 4 vCPUs (AMD EPYC).", "The learned potential PET-OMat, screening and relaxations of candidate slabs, 3 runs (at most 112 atoms): from 63 s (1 face) to 3.1 min (13 faces) on 16 vCPUs, summing to 5.4 min.", "r²SCAN relaxation in a fixed cell, 4 runs (cell with vacuum): from 43 s to 1.7 min (both of those: 20 atoms, 81 k-points, 6 steps) on 16 vCPUs (AMD EPYC), summing to 4.5 min.", "r²SCAN single point, 5 runs: from 25 s (10 atoms, 1,183 k-points) to 63 s (20 atoms, 169 k-points, cell with vacuum) on 16 vCPUs (AMD EPYC), summing to 4.0 min.", "r²SCAN single point, 2 runs (5 atoms): 58 s (2,873 k-points) and 68 s (2,184 k-points) on 4 vCPUs (AMD EPYC).", "Together these used 3.8 vCPU-hours.", "These runs were for 4 cuts of its faces together."]}}